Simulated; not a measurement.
{"formula": "Tl3Bi3PaSe8", "space_group": "R-3m", "property": "band gap", "method": {"name": "HSE06, without phonons or spin–orbit coupling", "program": "dft", "known_error": "We have no test on such magnets, and in our tests on four magnetic dioxides of actinides HSE06 missed the measured gap by 0.3 eV on average."}, "notes": ["Whether the gap is direct is judged in the zone of the magnetic cell, which is twice as large as the crystal's primitive cell and folds its bands.", "Spin–orbit coupling, which is left out, may narrow or close this gap.", "In our tests on 266 insulators with bismuth, it took 0.45 eV off the gap in the median, and up to 1.7.", "HSE06 with spin–orbit coupling isn't set up here for magnets.", "The remaining notes are on the crystal's structure and ground state.", "Few compounds of Pa have been made, so a missing competing phase is likelier than usual.", "A partly filled 5f shell has several states in r²SCAN, and a calculation can end in one that is up to 0.1 eV per atom above the lowest, with another gap and another ranking of the magnetic orders.", "r²SCAN puts the filled 5f levels of protactinium too high and the empty ones too low, so the real gap may be much wider than r²SCAN's.", "r²SCAN+rVV10 can choose the wrong magnetic order, or give one to a crystal that really has none."], "caution": "The crystal's structure or ground state is in some doubt; see the notes after the results.", "values": {"band_gap_eV": 1.05, "gap_type": "direct", "least_direct_gap_eV": 1.05, "band_gap_with_spin_orbit_eV": null}, "structure": {"cell": {"a": 8.429, "c": 22.819}, "sites": [["Tl", "9d", 0.5, 0, 0.5], ["Bi", "9e", 0.5, 0, 0], ["Pa", "3a", 0, 0, 0], ["Se", "6c", 0, 0, 0.2604], ["Se", "18h", 0.1633, 0.8367, 0.0711]], "relaxed_in": "r²SCAN+rVV10", "starting_structure": "a calculated one from the Alexandria database"}, "ground_state": {"method": "r²SCAN+rVV10", "program": "dft", "energy_above_hull_meV_per_atom": 21, "band_gap_eV": 0.12, "band_gap_with_spin_orbit_eV": 0.0, "magnetic_order": "antiferromagnetic"}, "notes_on_the_results": {"notes": ["The remaining notes are on the crystal's structure and ground state.", "The ground state's moments on protactinium are the spins alone, without the orbital moments that spin–orbit coupling brings. The real moments on protactinium, and their order, may be quite different, or they may vanish."]}, "run_times": {"this_property": ["HSE06 single point with band energies, 2 runs (30 atoms, 8 k-points, bands at 6 k-points, spin-polarised): 13 to 23 min each on 32 vCPUs.", "PBEsol+U single point, 2 runs (30 atoms, 4 k-points, spin-polarised): 18 to 46 s each on 4 vCPUs (AMD EPYC).", "PBEsol+U search for the lowest filling of the orbitals (30 atoms, 4 k-points, spin-polarised, light settings): 34 s on 4 vCPUs (AMD EPYC).", "Together these used 19 vCPU-hours."]}}